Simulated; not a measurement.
{"formula": "Ru2Si", "space_group": "Pnma", "property": "plasma frequency and Fermi velocity", "method": {"name": "r²SCAN", "program": "The DFT code and BoltzTraP2 26.3.1", "known_error": "In our tests on 28 metals, its plasma frequencies missed the measured ones by 13% in the median and were mostly too high, most of all in the magnets Fe and FeSn, at 1.7 and 2.6 times the measured."}, "notes": ["BoltzTraP2 interpolated the bands from 1512 irreducible k-points. The sums over the Fermi surface are at 300 K, without spin–orbit coupling. The plasma frequency is Drude's, unscreened. All electrons are taken to have one mean free path λ, which isn't calculated. Correlations that make electrons heavier are left out."], "values": {"plasma_frequency_eV": 3.62, "rms_fermi_velocity_1e5_m_per_s": 3.01, "resistivity_times_mean_free_path_1e-16_ohm_m2": 12.5, "lowest_plasma_frequency_eV": 2.94, "highest_plasma_frequency_eV": 4.44, "resistivity_times_mean_free_path_along_best_axis_1e-16_ohm_m2": 9.12, "resistivity_times_mean_free_path_along_worst_axis_1e-16_ohm_m2": 16.0}, "structure": {"cell": {"a": 5.263, "b": 4.004, "c": 7.394}, "sites": [["Ru", "4c", 0.0142, 0.25, 0.2124], ["Ru", "4c", 0.1671, 0.25, 0.5651], ["Si", "4c", 0.2003, 0.25, 0.9021]], "relaxed_in": "r²SCAN", "starting_structure": "a calculated one from the Materials Project"}, "ground_state": {"method": "r²SCAN", "program": "dft", "energy_above_hull_meV_per_atom": 39, "magnetic_order": "none"}, "notes_on_the_results": {"notes": ["The plasma frequency is 4.44 eV along b, 3.29 along c and 2.94 along a, with a root mean square of 3.62.", "The resistivity times λ is 9.12 × 10⁻¹⁶ Ω m² along b, 14.9 along c and 16.0 along a, with a harmonic mean of 12.5."]}, "run_times": {"this_property": ["r²SCAN single point with band energies, 8 runs (12 atoms, 280 k-points): from 13 s (bands at 96 k-points) to 30 s (bands at 756 k-points) on 16 vCPUs, summing to 2.4 min.", "BoltzTraP2, band interpolation and Boltzmann transport, 4 runs (12 atoms, 9 bands): from 4 s (96 irreducible k-points) to 14 s (1,512 irreducible k-points) on 4 vCPUs (AMD EPYC), summing to 26 s.", "Together these used 40 vCPU-minutes."]}}